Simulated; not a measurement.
{"formula": "Ca4N2Te", "space_group": "Cmcm", "property": "spin–orbit splittings at the band edges", "method": {"name": "r²SCAN with spin–orbit coupling", "program": "dft", "known_error": "In our tests on 11 semiconductors with no atom heavier than tellurium, r²SCAN's split-off energies were typically 5% under the measured ones (in Carrier and Wei, arXiv:cond-mat/0403409), while its gaps are usually too narrow, and its spin splittings have had only one test against measurement (Sakano et al., arXiv:1205.3005)."}, "notes": ["The bands, and so the gap, were made self-consistent with spin–orbit coupling, with no atom moved.", "The crystal has an inversion, which with time reversal keeps every level twofold, so no band's spins are split.", "Coordinates of k are in the reciprocal axes of the conventional cell."], "caution": "The crystal's structure or ground state is in some doubt; see the notes after the results.", "values": {"r²SCAN_gap_without_the_coupling_eV": 1.08, "r²SCAN_gap_with_the_coupling_eV": 1.07, "valence_top_at": "zone-boundary point k = (0, 1, 0)", "conduction_bottom_at": "Γ", "valence_spin_splitting_meV": 0, "valence_spin_splitting_coefficient_α_eV_Å": 0, "conduction_spin_splitting_meV": 0, "conduction_spin_splitting_coefficient_α_eV_Å": 0}, "structure": {"cell": {"a": 3.84, "b": 12.385, "c": 12.521}, "sites": [["Ca", "4a", 0, 0, 0], ["Ca", "4c", 0, 0.4212, 0.25], ["Ca", "8f", 0, 0.2596, 0.5946], ["N", "8f", 0, 0.3607, 0.0674], ["Te", "4c", 0, 0.1109, 0.25]], "relaxed_in": "r²SCAN", "starting_structure": "a calculated one from the Alexandria database"}, "ground_state": {"method": "r²SCAN", "program": "dft", "energy_above_hull_meV_per_atom": 103, "magnetic_order": "none"}, "notes_on_the_results": {"notes": ["Without the coupling, neither edge is a threefold level that lies clear of the other bands, so no split-off energy is given.", "The remaining notes are on the crystal's structure and ground state.", "Without spin–orbit coupling, a narrow gap in r²SCAN of a compound of Sb, Te, Hg or Tl can be too wide as well as too narrow."]}, "run_times": {"this_property": ["r²SCAN+SOC single point with band energies (14 atoms, 40 k-points, with a search for the band edges over many further k-points): 17 s on 16 vCPUs (AMD EPYC)."]}}